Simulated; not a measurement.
{"formula": "DyAsTe", "space_group": "Pnma", "property": "band gap under pressure", "method": {"name": "r²SCAN, from cells of slightly less and more volume with the shape and atoms relaxed, at 0 K", "program": "our DFT code", "known_error": "In our tests of r²SCAN on nine mostly stiff crystals without moments, the gap's dE/d ln V was on average 1.0 eV from the measured one and its dE/dP 7 meV per GPa, though a soft crystal's error per GPa can be many times that; none of those tests used our PAW files with 4f in the core."}, "notes": ["With 4f held in the core, the band edges are those of the other electrons, and the real crystal may have a 4f level between them.", "The slopes leave out spin–orbit coupling, which can change them.", "The remaining notes are on the crystal's structure and ground state.", "Dy is calculated as trivalent, with its 4f electrons held in the core, so their moment and levels are left out. Its PAW file is pslibrary's, regenerated with an added f projector that was set by agreement with VASP.", "The ground state's values with spin–orbit coupling are our DFT code's without it, plus the changes that VASP finds in r²SCAN, since our DFT code can't add it with our PAW files that hold 4f electrons in the core."], "caution": "Some of these results are doubtful; see the notes after them.", "values": {"gap_slope_with_pressure_meV_per_GPa": 0.5, "gap_slope_with_log_volume_eV": -0.04, "least_direct_gap_slope_with_log_volume_eV": -0.54, "hydrostatic_bulk_modulus_GPa": 70.2}, "structure": {"cell": {"a": 7.534, "b": 4.049, "c": 9.917}, "sites": [["Dy", "4c", 0.2314, 0.25, 0.1583], ["As", "4c", 0.0958, 0.25, 0.4607], ["Te", "4c", 0.0846, 0.25, 0.8511]], "relaxed_in": "r²SCAN", "starting_structure": "a measured one from the Crystallography Open Database"}, "ground_state": {"method": "r²SCAN", "program": "our DFT code", "energy_above_hull_meV_per_atom": 0, "band_gap_eV": 0.34, "band_gap_with_spin_orbit_eV": 0.28, "magnetic_order_without_4f_moments": "none"}, "notes_on_the_results": {"notes": ["With 1% less and more volume (steps of 0.01 in ln V), and the shape and atoms relaxed, the pressure changes by +0.72 and −0.69 GPa, which is a bulk modulus of 70.2 GPa. Each 1% of volume changes a by 0.30%, b by 0.29% and c by 0.40%.", "The r²SCAN gap changes by +1 meV when squeezed and by 0 meV when stretched, so dE/d ln V is −0.04 eV and dE/dP is 0.5 meV per GPa.", "The least direct gap changes by +6 meV when squeezed and by −5 meV when stretched, so its dE/d ln V is −0.54 eV and its dE/dP is 7.7 meV per GPa.", "A slope of under 1 eV in the volume is within the method's error, so even its sign is unsure.", "The remaining notes are on the crystal's structure and ground state.", "The ground state's band edges weren't searched for again with spin–orbit coupling, so its gap with that may be too wide.", "Without spin–orbit coupling, a narrow gap in r²SCAN of a compound of Sb, Te, Hg or Tl can be too wide as well as too narrow."]}, "run_times": {"this_property": ["Our DFT code, r²SCAN relaxation in a fixed cell, 6 runs (12 atoms, 126 k-points): from 10 s (1 step) to 21 s (4 steps) on 16 vCPUs (AMD EPYC), summing to 98 s.", "Our DFT code, r²SCAN single point with band energies, 3 runs (12 atoms, bands at 41 k-points): from 23 s (84 k-points) to 25 s (72 k-points) on 4 vCPUs (AMD EPYC), summing to 72 s.", "Together these used 31 vCPU-minutes."]}}